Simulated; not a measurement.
{"material": "amorphous SiO₂/largely crystalline HfO₂ with an oxide layer of 75% Sn and 25% Ga", "family": "dipole layers between amorphous silica and largely crystalline hafnia", "design": {"dopant": "Sn", "codopant": "Ga", "share": 25}, "added_cations_1e14_per_cm2": {"Ga": 1.81, "Sn": 5.44}, "method": "Learned potentials made this structure. NEP89 quenched the two films, and PET-MAD relaxed them, and then, with every mass set to 25 u, melted the middle of the stack at 5000 K, held it at 3200 K for 4.5 ps, cooled it to 1400 K in 9 ps and then to 100 K, and relaxed it. r²SCAN at 500 eV (PAW, Γ point, dipole correction) then relaxed it for up to 12 steps, towards 0.12 eV/Å. Atoms tagged 0 stayed where the potentials put them, and those tagged 2 moved as one body. The undoped stacks' and crystalline oxides' values were calculated beforehand in the DFT code, with the same PAW files. A threshold shift is the vacuum step of a blank, which is the same stack with a layer of HfO₂, less this stack's.", "check_against_measurements": "This method missed its check: for six elements, differences between mean shifts were 0.32 V off, where 0.25 was allowed and predicting no change gives 0.44. That supports a large change's direction, and not its size. The other quantities are unchecked. No measured shift was compared for Ga. No measured shift was compared for Sn.", "limits": "There is no silicon channel, gate metal or fixed charge, and the layer was put at the interface by hand. The potentials have no explicit long-range electrostatics. PET-MAD's energies favour large dipoles more than r²SCAN's do, so it probably exaggerates differences between layers. The slab's free faces can set its gap. The melt's height is fixed by an assumed volume for each oxide, which the added thickness mostly repeats.", "note": "This is one small glass. Its step scatters from glass to glass by 0.6 to 1.2 V, depending on the layer, so only the mean of many is a prediction. A state's shares are as the DFT code divides it among the atoms, and another division would give other shares.", "zero_of_the_shifts": "The blank only adds HfO₂ to HfO₂, which should shift nothing, yet its vacuum step lies 0.26 ± 0.05 V from that of the stack with no layer, for an unknown cause. So the zero of these shifts is unsure by about that much, and those from the blank were mostly more negative than the measured ones.", "threshold_shift_of_all_cells_V": {"mean": 0.114, "standard_error": 0.069, "cells": 120, "mean_from_the_stack_with_no_layer": 0.375}, "r2SCAN": {"vacuum_step_hafnia_less_silica_eV": -0.966, "slab_gap_eV": 1.997, "highest_filled_state_shares": {"O": 0.94, "Si": 0.0, "Hf": 0.06, "Sn": 0.0, "Ga": 0.0}, "lowest_empty_state_shares": {"O": 0.57, "Si": 0.02, "Hf": 0.03, "Sn": 0.35, "Ga": 0.03}, "threshold_shift_V": -0.323, "largest_force_left_eV_per_angstrom": 0.282, "dopants": {"Ga": {"effective_coordination_number": 3.91, "oxygen_bond_angstrom": 1.841, "share_of_its_oxygens_on_Si": 0.38, "share_of_its_oxygens_on_Hf": 0.5}, "Sn": {"effective_coordination_number": 4.91, "oxygen_bond_angstrom": 2.032, "share_of_its_oxygens_on_Si": 0.33, "share_of_its_oxygens_on_Hf": 0.67}}, "Si_O_Si_bridges": 41, "oxygens_on_one_Si": 14, "O_O_bonds": 0}, "structure_from_the_learned_potentials": {"cell_angstrom": [10.5, 10.5, 29.0], "elements": "O O O Si O Si Si Si Si O O O Si O O Si O O Si O Si O O Si O Si O Si O Si O O O O O Si O O Si O Si O O O O O O Si O O O O O O O Si O Si Si Si Si O Si O O O O O Si O O O O Hf O Hf Hf O O O O O O O O O Hf Hf O O O Hf O Hf O O O O Hf O Hf O O O Hf O Hf Hf O O O O Hf Hf Hf O Hf Hf O Hf O O O Hf Hf Hf O O O Hf O Hf O O O O O O O O Hf O O O Sn O O O Ga O O O O O O Sn O Sn Sn O Sn Sn O O Ga O O", "tags": "10100111100101111100001100001000111111010101001000010001111010110101010022122122122221112121112222212211211121221221111211112212122111212111122211111111111111111111111", "positions_angstrom": [[3.884, 2.954, 11.67], [8.64, 5.703, 7.577], [2.567, 9.911, 9.016], [5.654, 4.928, 6.767], [6.681, 10.021, 8.877], [5.948, 0.996, 9.187], [3.117, 4.365, 12.029], [2.902, 9.785, 13.45], [1.318, 4.634, 9.245], [6.353, 4.644, 8.214], [8.553, 8.902, 7.459], [2.713, 4.261, 13.594], [1.719, 0.686, 8.558], [4.262, 9.911, 14.323], [7.572, 6.406, 12.365], [10.348, 9.053, 10.856], [4.589, 0.856, 10.076], [8.762, 2.224, 11.504], [2.967, 1.622, 5.989], [2.766, 3.223, 5.678], [8.082, 9.222, 8.956], [2.188, 3.916, 8.047], [7.671, 7.884, 9.896], [2.134, 4.332, 15.124], [8.873, 7.211, 5.43], [7.969, 4.474, 8.424], [9.904, 9.843, 5.418], [2.728, 4.519, 6.632], [9.025, 4.42, 13.516], [0.227, 0.651, 5.959], [0.451, 7.987, 6.8], [4.494, 1.259, 5.496], [6.818, 3.892, 12.248], [9.367, 9.818, 9.754], [8.053, 4.366, 10.022], [2.498, 8.382, 9.386], [1.396, 1.511, 9.862], [5.262, 8.004, 12.38], [8.563, 2.838, 6.036], [3.105, 0.373, 12.222], [8.208, 5.837, 6.006], [6.73, 2.13, 10.031], [2.876, 1.287, 7.583], [5.618, 1.029, 12.47], [8.455, 3.114, 7.65], [5.592, 3.574, 5.902], [2.053, 4.561, 10.741], [9.53, 8.482, 6.246], [0.432, 0.506, 7.575], [6.58, 5.996, 5.959], [1.726, 0.815, 5.297], [1.045, 8.282, 10.091], [4.114, 5.325, 6.893], [0.811, 6.047, 8.586], [7.326, 1.817, 5.621], [7.999, 7.724, 11.518], [2.736, 8.272, 12.85], [4.276, 1.363, 11.609], [3.845, 7.432, 11.937], [1.43, 6.865, 7.334], [7.535, 3.148, 10.994], [1.761, 5.754, 6.183], [7.524, 5.009, 13.258], [10.458, 3.835, 9.512], [8.563, 4.352, 5.35], [3.881, 5.811, 12.015], [5.712, 1.647, 7.734], [3.609, 7.823, 10.384], [5.797, 2.002, 6.164], [1.278, 2.917, 15.364], [2.737, 7.598, 7.964], [9.898, 2.016, 5.655], [8.25, 3.058, 21.89], [9.724, 10.057, 23.274], [5.489, 4.685, 17.819], [9.726, 3.057, 23.274], [1.886, 8.307, 22.171], [4.223, 2.617, 18.865], [0.52, 4.805, 23.642], [3.0, 6.557, 21.887], [9.608, 1.442, 19.925], [5.721, 6.559, 21.693], [8.579, 1.308, 23.703], [3.327, 4.807, 23.701], [8.248, 6.56, 21.891], [10.06, 1.99, 17.37], [6.007, 3.266, 19.553], [0.263, 6.398, 19.615], [0.519, 8.308, 23.645], [9.759, 4.761, 19.324], [5.72, 10.057, 21.693], [6.093, 10.059, 19.385], [3.864, 6.725, 18.683], [0.222, 3.022, 19.452], [0.473, 3.056, 21.686], [5.768, 1.307, 23.65], [3.002, 3.057, 21.886], [8.579, 8.309, 23.703], [4.474, 3.056, 23.277], [6.6, 1.361, 20.122], [7.137, 1.308, 22.178], [3.326, 1.308, 23.7], [10.019, 1.143, 14.839], [9.595, 8.106, 19.279], [7.138, 4.808, 22.177], [9.307, 7.626, 16.222], [5.802, 6.326, 19.377], [10.336, 10.152, 19.641], [0.47, 10.056, 21.688], [7.071, 4.9, 20.142], [0.471, 6.558, 21.688], [8.58, 4.81, 23.702], [8.144, 8.305, 17.822], [7.135, 8.309, 22.18], [1.889, 4.806, 22.171], [1.623, 8.295, 19.994], [3.31, 4.562, 18.439], [4.991, 9.861, 16.342], [1.623, 1.168, 20.103], [4.47, 10.057, 23.278], [7.375, 6.386, 17.861], [6.022, 0.765, 17.464], [4.031, 9.949, 18.959], [7.213, 4.622, 16.7], [1.888, 1.308, 22.17], [9.724, 6.558, 23.274], [1.767, 4.902, 19.984], [5.768, 4.807, 23.647], [3.051, 0.909, 16.616], [4.471, 6.556, 23.277], [5.723, 3.056, 21.692], [9.7, 3.39, 15.046], [1.823, 2.979, 18.218], [6.12, 8.742, 17.613], [3.326, 8.307, 23.699], [6.737, 8.198, 20.016], [0.519, 1.308, 23.642], [8.188, 10.187, 18.875], [0.805, 2.454, 12.691], [8.664, 10.021, 16.567], [2.963, 1.184, 18.609], [2.998, 10.058, 21.887], [8.248, 10.058, 21.89], [5.767, 8.307, 23.652], [1.051, 1.033, 16.267], [9.626, 7.81, 11.6], [3.442, 8.635, 16.54], [0.857, 5.362, 15.023], [10.48, 6.228, 16.358], [7.506, 3.077, 18.161], [1.645, 10.287, 14.356], [6.85, 5.165, 14.735], [7.626, 9.156, 12.225], [9.294, 4.783, 16.491], [0.252, 10.242, 11.843], [0.083, 2.476, 10.899], [7.906, 2.71, 15.706], [2.656, 8.263, 18.267], [8.056, 1.331, 17.306], [1.14, 6.703, 17.772], [5.963, 9.69, 13.116], [8.868, 9.171, 14.732], [6.649, 9.485, 14.964], [3.105, 4.634, 16.352], [0.46, 0.775, 13.29], [1.109, 10.166, 17.96], [4.556, 4.782, 20.057]]}, "structure_after_r2SCAN": {"cell_angstrom": [10.5, 10.5, 29.0], "elements": "O O O Si O Si Si Si Si O O O Si O O Si O O Si O Si O O Si O Si O Si O Si O O O O O Si O O Si O Si O O O O O O Si O O O O O O O Si O Si Si Si Si O Si O O O O O Si O O O O Hf O Hf Hf O O O O O O O O O Hf Hf O O O Hf O Hf O O O O Hf O Hf O O O Hf O Hf Hf O O O O Hf Hf Hf O Hf Hf O Hf O O O Hf Hf Hf O O O Hf O Hf O O O O O O O O Hf O O O Sn O O O Ga O O O O O O Sn O Sn Sn O Sn Sn O O Ga O O", "tags": "10100111100101111100001100001000111111010101001000010001111010110101010022122122122221112121112222212211211121221221111211112212122111212111122211111111111111111111111", "positions_angstrom": [[3.999, 2.938, 11.463], [8.64, 5.703, 7.577], [2.512, 9.903, 9.052], [5.654, 4.928, 6.767], [6.681, 10.021, 8.877], [5.921, 0.965, 9.143], [3.32, 4.392, 11.845], [3.117, 9.728, 13.368], [1.371, 4.675, 9.234], [6.353, 4.644, 8.214], [8.553, 8.902, 7.459], [2.903, 4.213, 13.383], [1.719, 0.686, 8.558], [4.5, 9.903, 14.177], [7.563, 6.268, 12.269], [10.446, 8.79, 10.778], [4.554, 0.751, 9.988], [8.712, 2.064, 11.342], [2.967, 1.622, 5.989], [2.766, 3.223, 5.678], [8.082, 9.222, 8.956], [2.188, 3.916, 8.047], [7.587, 7.988, 10.018], [2.253, 4.19, 14.87], [8.873, 7.211, 5.43], [7.969, 4.474, 8.424], [9.904, 9.843, 5.418], [2.728, 4.519, 6.632], [9.058, 4.291, 13.314], [0.227, 0.651, 5.959], [0.451, 7.987, 6.8], [4.494, 1.259, 5.496], [6.773, 3.771, 12.19], [9.459, 9.654, 9.75], [8.073, 4.315, 10.02], [2.603, 8.367, 9.37], [1.321, 1.464, 9.888], [5.57, 8.073, 12.161], [8.563, 2.838, 6.036], [3.16, 0.401, 12.191], [8.208, 5.837, 6.006], [6.639, 2.13, 9.98], [2.876, 1.287, 7.583], [5.726, 1.004, 12.275], [8.455, 3.114, 7.65], [5.592, 3.574, 5.902], [2.186, 4.645, 10.666], [9.53, 8.482, 6.246], [0.432, 0.506, 7.575], [6.58, 5.996, 5.959], [1.726, 0.815, 5.297], [1.217, 8.076, 10.127], [4.114, 5.325, 6.893], [0.811, 6.047, 8.586], [7.326, 1.817, 5.621], [8.089, 7.576, 11.527], [3.041, 8.224, 12.761], [4.331, 1.348, 11.484], [4.133, 7.435, 11.784], [1.43, 6.865, 7.334], [7.505, 3.073, 10.933], [1.761, 5.754, 6.183], [7.551, 4.874, 13.147], [10.485, 3.924, 9.514], [8.563, 4.352, 5.35], [4.153, 5.813, 11.852], [5.712, 1.647, 7.734], [3.835, 7.896, 10.27], [5.797, 2.002, 6.164], [1.442, 2.718, 14.999], [2.737, 7.598, 7.964], [9.898, 2.016, 5.655], [8.385, 3.026, 21.59], [9.858, 10.026, 22.975], [5.598, 4.612, 17.569], [9.86, 3.026, 22.975], [2.021, 8.275, 21.872], [4.327, 2.562, 18.651], [0.654, 4.774, 23.342], [3.134, 6.525, 21.587], [9.756, 1.436, 19.206], [5.855, 6.527, 21.393], [8.713, 1.277, 23.403], [3.462, 4.776, 23.401], [8.383, 6.529, 21.591], [10.196, 1.968, 16.667], [6.136, 3.223, 19.291], [0.389, 6.383, 19.307], [0.654, 8.276, 23.346], [9.898, 4.752, 19.026], [5.854, 10.026, 21.394], [6.231, 10.044, 19.165], [3.957, 6.65, 18.346], [0.416, 3.072, 19.253], [0.608, 3.025, 21.387], [5.902, 1.275, 23.35], [3.136, 3.026, 21.587], [8.714, 8.278, 23.404], [4.608, 3.024, 22.977], [6.776, 1.339, 19.848], [7.271, 1.277, 21.879], [3.461, 1.276, 23.4], [9.999, 0.586, 14.354], [9.732, 8.074, 18.965], [7.273, 4.777, 21.877], [9.366, 7.675, 15.552], [5.905, 6.278, 19.14], [10.487, 10.09, 19.349], [0.605, 10.024, 21.388], [7.193, 4.876, 19.837], [0.606, 6.526, 21.388], [8.714, 4.778, 23.402], [8.21, 8.264, 17.587], [7.269, 8.277, 21.88], [2.023, 4.774, 21.872], [1.748, 8.286, 19.65], [3.456, 4.496, 18.179], [5.026, 9.966, 16.241], [1.709, 1.106, 19.824], [4.605, 10.025, 22.978], [7.506, 6.366, 17.565], [6.216, 0.796, 17.294], [4.199, 9.931, 18.546], [7.321, 4.576, 16.5], [2.022, 1.276, 21.871], [9.859, 6.526, 22.975], [1.891, 4.874, 19.658], [5.903, 4.775, 23.347], [3.283, 0.902, 16.36], [4.606, 6.524, 22.977], [5.857, 3.025, 21.393], [9.829, 3.334, 14.892], [1.913, 2.899, 17.93], [6.254, 8.757, 17.306], [3.461, 8.276, 23.399], [6.871, 8.139, 19.695], [0.653, 1.277, 23.343], [8.272, 10.085, 18.689], [0.759, 2.386, 12.59], [8.914, 9.963, 16.472], [3.067, 1.155, 18.364], [3.133, 10.026, 21.588], [8.382, 10.027, 21.591], [5.901, 8.276, 23.352], [1.262, 0.902, 15.973], [9.69, 7.502, 11.404], [3.519, 8.635, 16.22], [0.942, 5.168, 14.744], [10.56, 6.259, 15.926], [7.703, 3.086, 17.945], [1.845, 10.219, 14.252], [6.87, 5.092, 14.588], [8.026, 8.938, 12.601], [9.387, 4.835, 16.178], [0.352, 9.782, 11.944], [0.004, 2.542, 10.822], [8.034, 2.645, 15.481], [2.754, 8.172, 17.92], [8.257, 1.32, 17.198], [1.152, 6.755, 17.381], [6.166, 9.747, 12.983], [8.896, 9.408, 14.575], [6.917, 9.854, 14.792], [3.185, 4.529, 16.106], [0.748, 0.638, 12.973], [1.256, 10.146, 17.646], [4.67, 4.747, 19.801]]}, "run_times": ["melt and quench of 2 cells with the learned potential PET-MAD, 64 runs (167 atoms): 2,105 to 6,058 s each on 4 vCPUs (AMD EPYC, Intel Xeon).", "r²SCAN relaxation, 128 runs (167 atoms): 113 to 1,350 s each on 16 vCPUs (AMD EPYC, Intel Xeon).", "HSE06 single point, 4 runs (167 atoms): 551 to 1,048 s each on 16 vCPUs (Intel Xeon)."]}